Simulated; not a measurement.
{"formula": "Rb2KRuOF5", "space_group": "I4mm", "property": "altermagnetism and spin splitting", "method": {"name": "r²SCAN", "program": "dft", "known_error": "Its classing of a given order agreed with a second analysis for all 137 antiferromagnets in our tests, so it is as sure as the calculated order and structure."}, "notes": ["In the calculated order, spins are opposed in all of the Ru–Ru pairs at 6.30 Å and in none at 6.33 Å. The real crystal's pattern can be another.", "The remaining notes are on the crystal's structure and ground state.", "r²SCAN can choose the wrong magnetic order, or give one to a crystal that really has none."], "caution": "The crystal's structure or ground state is in some doubt; see the notes after the results.", "values": {"is_altermagnet": false, "largest_spin_moment_within_a_sphere_μB": 0.9}, "structure": {"cell": {"a": 6.333, "c": 8.867}, "sites": [["Rb", "4b", 0, 0.5, 0], ["K", "2a", 0, 0, 0.2475], ["Ru", "2a", 0, 0, 0.7596], ["O", "2a", 0, 0, 0.9592], ["F", "2a", 0, 0, 0.5292], ["F", "8c", 0.2225, 0.2225, 0.7468]], "relaxed_in": "r²SCAN", "starting_structure": "a calculated one from the Open Quantum Materials Database"}, "ground_state": {"method": "r²SCAN", "program": "dft", "energy_above_hull_meV_per_atom": 9, "magnetic_order": "antiferromagnetic"}, "notes_on_the_results": {"notes": ["It isn't an altermagnet, since a translation takes one spin's atoms to the other's, which makes the two spins' bands the same at every k-point. None of the orders that were searched is one.", "The remaining notes are on the crystal's structure and ground state.", "Without a U, the gap in r²SCAN of a compound with moments on an open d shell can be several times too narrow.", "The ground state leaves out spin–orbit coupling, which is strong on Ru, and can change or remove the moments, and with them the order and any gap."]}}